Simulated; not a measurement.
{"formula": "URu2Si2", "space_group": "I4/mmm", "property": "the phonon spectrum, its stability, and the vibrational entropy and zero-point energy", "method": {"name": "harmonic phonons, starting from the crystal as relaxed in r²SCAN", "program": "dft", "settings": {"functional": "r2SCAN"}, "run_in": "r²SCAN", "by_quantity": ["standard entropy: r²SCAN, harmonic, at 298 K", "heat capacity: r²SCAN, harmonic, at constant volume, at 298 K", "highest phonon at Γ without LO–TO splitting: r²SCAN, harmonic"], "in_general": "Force constants come from frozen waves, after relaxing the crystal again if the functional is another, and the LO–TO splitting from Born charges. Anharmonicity is left out, so a structure that heat keeps stable can have imaginary modes. Soft modes depend strongly on the cell, and therefore on the functional. Nine in ten simple crystals' entropies lie within 6% of measured ones (76 tests; CRC Handbook; Robie and Hemingway, 1995). The DFT code gives the forces and Born charges. Our own scripts find the force constants and frequencies at the calculated wavevectors. phonopy interpolates between them, and the scripts sum over its modes."}, "notes": ["Harmonic phonons with r²SCAN, by frozen waves at 4 distinct wavevectors, interpolated by phonopy from a superlattice that is at least 8 Å across. The electrons are smeared by 0.15 eV, which weakens any anomaly that comes from the Fermi surface.", "Dispersion: every mode's frequency in cm⁻¹ along three lines from Γ, in the reciprocal axes of the conventional cell, up to the wave that doubles the primitive cell. A point with * is interpolated. On a superlattice under 10 Å across, a low mode with * can be off by half or more, as one was in HfVGe."], "values": {"has_no_imaginary_phonon_by_r²SCAN": true, "lowest_optical_phonon_at_Γ_(negative_if_imaginary)_by_r²SCAN_in_cm⁻¹": 110, "highest_phonon_at_Γ_without_the_LO_shift_by_r²SCAN_in_cm⁻¹": 417, "lowest_phonon_among_the_waves_that_double_the_cell_(negative_if_imaginary)_by_r²SCAN_in_cm⁻¹": 81, "most_imaginary_phonon_(negative_or_0_if_there_is_none)_by_r²SCAN_in_cm⁻¹": 0, "top_of_the_phonon_spectrum_by_r²SCAN_in_cm⁻¹": 417, "mean_phonon_frequency_by_r²SCAN_in_cm⁻¹": 233, "ratio_of_the_lowest_phonon_gap's_upper_edge_to_its_lower_(1_if_there_is_no_gap)_by_r²SCAN": 1.35, "zero-point_energy_by_r²SCAN_in_meV_per_atom": 43.4, "vibrational_entropy_at_298_K_by_r²SCAN_in_J/(K·mol_of_atoms)": 27.7, "harmonic_heat_capacity_at_298_K_by_r²SCAN_in_J/(K·mol_of_atoms)": 22.0}, "structure": {"cell": {"a": 4.165, "c": 9.554}, "sites": [["U", "2a", 0, 0, 0], ["Ru", "4d", 0, 0.5, 0.25], ["Si", "4e", 0, 0, 0.3702]], "relaxed_in": "r²SCAN", "starting_structure": "a measured one from the Crystallography Open Database"}, "notes_on_the_results": {"notes": ["Stability: no mode is imaginary at the wavevectors that were calculated, and the interpolation finds none between them, though it can miss a weak instability to a uniform strain.", "At Γ the optical modes are at 110, 116 (×2), 157, 216 (×2), 341, 374 (×2), 390 (×2) and 417 cm⁻¹. No mode elsewhere is higher.", "On the zone's boundary, where a wave doubles the cell, the lowest mode at each point is 81 cm⁻¹ at q = (1/2, 0, 1/2), 82 cm⁻¹ at q = (1/2, 1/2, 0) and 85 cm⁻¹ at q = (0, 0, 1). The softest has 99% of its kinetic energy on U, and moves the atoms mostly along c. U moves furthest. Here q is in the reciprocal axes of the conventional cell.", "Branches, with each element's share of their kinetic energy: 9 from 0 to 240 cm⁻¹ (58% Ru, 33% U); 1 from 325 to 341 cm⁻¹ (78% Si, 22% Ru); 5 from 362 to 417 cm⁻¹ (88% Si, 12% Ru). The widest gap between them spans 85 cm⁻¹. The lowest gap runs from 240 to 325 cm⁻¹, and the frequency of its upper edge is 1.35 times that of its lower edge.", "The mean frequency is 233 cm⁻¹. By element it is 88 for U, 194 for Ru and 345 for Si. At 298 K the root-mean-square displacement along one axis, averaged over all directions, is 0.067 Å for U, 0.059 Å for Ru and 0.065 Å for Si. On a superlattice under 10 Å across they may be off by 5% or more, since it has few of the long waves on which they rest.", "The zero-point energy is 43.4 meV per atom, and the vibrational free energy, with it, is 1 meV per atom at 298 K, −113 at 600 K and −324 at 1000 K. At 298 K the entropy is 27.7 and the heat capacity at constant volume 22.0 J/(K·mol of atoms), which is 88% of 3R. These leave out anharmonicity, thermal expansion, the electrons' part and the spins' part.", "Along (ζ, 0, 0), ζ = 0: 0 (×3), 110, 116 (×2), 157, 216 (×2), 341, 374 (×2), 390 (×2), 417; ζ = 1/4*: 57, 61, 83, 103, 127, 127, 171, 206, 233, 331, 375, 375, 388, 388, 404; ζ = 1/2*: 81, 87, 97, 125, 133, 162, 175, 218, 228, 327, 367, 380, 383, 384, 390; ζ = 3/4*: 88, 89, 91, 127, 138, 142, 176, 193, 233, 326, 368, 378, 382, 385, 395; ζ = 1: 85 (×2), 97, 97 (×2), 153, 177, 205 (×2), 332, 376 (×2), 387 (×2), 393.", "Along (ζ, ζ, 0), ζ = 0: as above; ζ = 1/8*: 36, 41, 70, 105, 119, 128, 160, 218, 220, 334, 374, 375, 389, 390, 410; ζ = 1/4*: 64, 73, 94, 100, 119, 170, 172, 217, 219, 328, 373, 378, 384, 388, 396; ζ = 3/8*: 81, 82, 92, 114, 117, 181, 199, 203, 213, 333, 369, 375, 377, 389, 390; ζ = 1/2: 82, 88, 89, 117, 124, 184, 185, 194, 228, 338, 367, 369, 376, 389, 390.", "Along (0, 0, ζ), ζ = 0: as above; ζ = 1/4*: 27 (×2), 47, 112, 115 (×2), 160, 214 (×2), 339, 374 (×2), 390 (×2), 414; ζ = 1/2*: 52 (×2), 82, 111 (×2), 123, 167, 210 (×2), 337, 375 (×2), 389 (×2), 405; ζ = 3/4*: 73 (×2), 95, 104 (×2), 143, 174, 206 (×2), 334, 376 (×2), 388 (×2), 397; ζ = 1: 85 (×2), 97, 97 (×2), 153, 177, 205 (×2), 332, 376 (×2), 387 (×2), 393."]}, "run_times": {"this_calculation": ["r²SCAN single point (5 atoms, 1,152 k-points, spin-polarised): 35 s on 4 vCPUs (AMD EPYC).", "r²SCAN single point, 17 runs (spin-polarised): from 94 s (5 atoms, 1,152 k-points) to 3.8 min (10 atoms, 576 k-points) on 16 vCPUs, summing to 43 min.", "phonopy, phonon spectrum and thermal properties from given force constants (5 atoms): 3 s on 4 vCPUs (Intel Xeon).", "phonopy, phonon dispersion from given force constants (5 atoms): 3 s on 4 vCPUs (Intel Xeon).", "Together these used 11 vCPU-hours."]}}